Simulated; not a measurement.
{"formula": "Tl3Tm2SbS6", "space_group": "C2/m", "property": "relaxed structure and formation energy", "method": {"name": "r²SCAN+rVV10", "program": "our DFT code"}, "notes": ["A learned potential took the relaxation's first steps, and DFT finished it. No distortion of lower symmetry was looked for, except any that an order of spins or orbitals brings, so the crystal may be unstable against one.", "The values with spin–orbit coupling rest on a further run, with no atom moved. All the others leave it out. In our tests on six compounds, our DFT code and VASP differed by 0.01 eV per atom on average in the coupling's effect on the formation energy.", "The hull is built from a list of measured and predicted phases of these elements, in the same method. Most of those were relaxed by a learned potential and then loosely by DFT, which in a few left the potential's cell as it was.", "A label such as Tl1 counts that element's sites, in the structure's order.", "Our list of phases has no other structure of this formula, so none was compared.", "Tm is calculated as trivalent, with its 4f electrons held in the core, so their moment and levels are left out. Its PAW file is pslibrary's, regenerated with an added f projector that was set by agreement with VASP.", "Holding 4f in the core leaves false steps in formation energy from one lanthanide to the next. The energy above the hull mostly cancels these steps. A frozen 4f shell overstates the lanthanides' contraction. In our r²SCAN tests against measured cells, insulators' volumes were typically 2% too large with Pr or Nd and 1 to 2% too small with Dy to Tm, against 0.5% too large with Y, La or Lu. Tm's empty 4f level may really lie below the conduction band, and narrow the gap.", "Without spin–orbit coupling, a narrow gap in r²SCAN+rVV10 of a compound of Sb, Te, Hg or Tl can be too wide as well as too narrow.", "With spin–orbit coupling a gap in r²SCAN+rVV10 is usually too narrow, so it needn't be nearer the real one than the gap without.", "Its values with spin–orbit coupling are our DFT code's without it, plus the changes that VASP finds in r²SCAN, since our DFT code can't add it with our PAW files that hold 4f electrons in the core."], "values": {"formation_energy_eV_per_atom": -1.291, "energy_above_hull_meV_per_atom": 11, "band_gap_eV": 1.06, "gap_is_direct": false, "least_direct_gap_eV": 1.44, "density_g_per_cm3": 6.97, "volume_Å3_per_atom": 25.13, "magnetic_order_without_4f_moments": "none", "formation_energy_with_spin_orbit_eV_per_atom": -1.255, "band_gap_with_spin_orbit_eV": 0.94, "least_direct_gap_with_spin_orbit_eV": 1.33, "dimensions_of_bonding": 3, "is_polar": false, "nearest_neighbours_Å": {"Tm–S": 2.7, "Sb–S": 2.75, "Tl–S": 3.17}, "neighbours": {"Tl1": "6 S (2 at 3.17 and 4 at 3.21 Å) [TlS₆ octahedron, angles 76 to 104°]", "Tl2": "6 S (2 at 3.17 and 4 at 3.21 Å) [TlS₆ octahedron, angles 76 to 104°]", "Tm": "6 S at 2.70 Å [TmS₆ octahedron, angles 86 to 93°]", "Sb": "6 S at 2.75 Å [SbS₆ octahedron, angles 86 to 94°]", "S1": "2 Tm at 2.70 Å, 1 Sb at 2.75 Å and 3 Tl (1 at 3.17 and 2 at 3.21 Å)", "S2": "2 Tm at 2.70 Å, 1 Sb at 2.75 Å and 3 Tl (1 at 3.17 and 2 at 3.21 Å)"}, "shortest_distances_of_other_pairs_Å": {"Tl–Tl": 3.95, "Tm–Sb": 3.96, "Tm–Tm": 3.96}, "lowest_mixture_of_other_formulas": [{"formula": "TlTmS2", "space_group": "R-3m", "share_of_atoms": 0.667, "formation_energy_eV_per_atom": -1.743, "structure_is_from": "the Materials Project"}, {"formula": "TlSbS2", "space_group": "P-1", "share_of_atoms": 0.333, "formation_energy_eV_per_atom": -0.419}], "energy_above_that_mixture_meV_per_atom": 11}, "structure": {"cell": {"a": 6.851, "b": 11.872, "c": 7.759, "beta": 107.12}, "sites": [["Tl", "2a", 0, 0, 0], ["Tl", "4g", 0, 0.3335, 0], ["Tm", "4h", 0, 0.1666, 0.5], ["Sb", "2d", 0, 0.5, 0.5], ["S", "4i", 0.228, 0, 0.6987], ["S", "8j", 0.2353, 0.3309, 0.6985]], "relaxed_in": "r²SCAN+rVV10", "before_relaxation": {"source": "a calculated one from the Alexandria database", "space_group": "C2/m", "cell": {"a": 6.94, "b": 12.021, "c": 7.831, "beta": 107.16}, "sites": [["Tl", "2a", 0, 0, 0], ["Tl", "4g", 0, 0.3336, 0], ["Tm", "4h", 0, 0.1668, 0.5], ["Sb", "2d", 0, 0.5, 0.5], ["S", "4i", 0.2272, 0, 0.6966], ["S", "8j", 0.2346, 0.3309, 0.6966]]}}, "notes_on_the_results": {"notes": ["Through its 6 S, each Tl shares edges with 6 Tl, 4 Tm and 2 Sb, and corners with 4 Tm and 2 Sb. Through its 6 S, Tm shares edges with 6 Tl, 3 Tm and 3 Sb, and corners with 6 Tl. Through its 6 S, Sb shares edges with 6 Tl and 6 Tm, and corners with 6 Tl.", "The formation energy is relative to hcp Tl, hcp Tm (taken without spin, though weak 5d moments would lower that metal by about 25 meV per atom in r²SCAN with 4f frozen), rhombohedral Sb and orthorhombic S₈.", "No moments survive from a start with parallel spins.", "The band gap is indirect, from the zone-boundary point k = (0, 0, 0.5) to the zone-boundary point k = (0, 1, 0). The least direct gap lies at the zone-boundary point k = (0, 1, 0). Here k is in the reciprocal axes of the conventional cell.", "In VASP's r²SCAN, the gap with spin–orbit coupling is 0.99 eV, against 1.11 eV without it. Its band edges weren't searched for again with spin–orbit coupling, so its gap with that may be too wide."], "on_the_method": {"known_error": "On compounds with a large volume per atom in our tests, it missed measured formation enthalpies by 0.06 eV per atom and volumes by 1.7% on average. Its competing phases and elements may have used any of our builds. Put on one zero, their energies agreed within 0.13 meV per atom in nine of ten, but about one magnetic run in fifty ended in another state."}}, "run_times": {"relaxation_and_ground_state": ["The learned potential PET-OMat, first guess at the structure, which DFT may not use (12 atoms): 8 s on 4 vCPUs (AMD EPYC).", "Our DFT code, r²SCAN+rVV10 single point (12 atoms, 40 k-points, spin-polarised): 21 s on 4 vCPUs (Intel Xeon).", "Our DFT code, r²SCAN+rVV10 relaxation, 2 runs (12 atoms): 12 s (40 k-points, 6 steps) and 20 s (160 k-points, 3 steps) on 16 vCPUs (Intel Xeon).", "Our DFT code, r²SCAN+rVV10 single point with band energies, 2 runs (12 atoms, 40 k-points): 10 s (bands at 76 k-points) and 11 s (bands at 28 k-points) on 16 vCPUs (Intel Xeon)."]}}